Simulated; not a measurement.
{"formula": "Mg2InAl", "space_group": "Pmmm", "property": "plasma frequency and Fermi velocity", "method": {"name": "r²SCAN", "program": "The DFT code and BoltzTraP2 26.3.1", "known_error": "In our tests on 28 metals, its plasma frequencies missed the measured ones by 13% in the median and were mostly too high, most of all in the magnets Fe and FeSn, at 1.7 and 2.6 times the measured."}, "notes": ["BoltzTraP2 interpolated the bands from 1020 irreducible k-points. The sums over the Fermi surface are at 300 K, without spin–orbit coupling. The plasma frequency is Drude's, unscreened. All electrons are taken to have one mean free path λ, which isn't calculated. Correlations that make electrons heavier are left out."], "structure": {"cell": {"a": 3.105, "b": 4.307, "c": 6.202}, "sites": [["Mg", "2q", 0, 0, 0.2607], ["In", "1f", 0.5, 0.5, 0], ["Al", "1h", 0.5, 0.5, 0.5]], "relaxed_in": "r²SCAN", "starting_structure": "a calculated one from the Alexandria database"}, "values": {"plasma_frequency_eV": 8.74, "rms_fermi_velocity_1e5_m_per_s": 13.0, "resistivity_times_mean_free_path_1e-16_ohm_m2": 8.74, "lowest_plasma_frequency_eV": 8.58, "highest_plasma_frequency_eV": 8.83, "resistivity_times_mean_free_path_along_best_axis_1e-16_ohm_m2": 8.59, "resistivity_times_mean_free_path_along_worst_axis_1e-16_ohm_m2": 8.84}, "ground_state": {"method": "r²SCAN", "program": "dft", "energy_above_hull_meV_per_atom": 49, "magnetic_order": "none"}, "notes_on_the_results": {"notes": ["The plasma frequency is 8.83 eV along a, 8.81 along c and 8.58 along b, with a root mean square of 8.74. On their own k-mesh, these sums have 0.36 states per eV and atom at the Fermi level.", "The resistivity times λ is 8.59 × 10⁻¹⁶ Ω m² along a, 8.81 along c and 8.84 along b, with a harmonic mean of 8.74."]}, "run_times": {"this_property": ["r²SCAN single point with band energies, 4 runs (4 atoms, 540 k-points): from 13 s (bands at 162 k-points) to 20 s (bands at 408 k-points) on 4 vCPUs (Intel Xeon), summing to 67 s.", "r²SCAN single point with band energies (4 atoms, 540 k-points, bands at 1,020 k-points): 6 s on 16 vCPUs (Intel Xeon).", "BoltzTraP2, band interpolation and Boltzmann transport, 3 runs (4 atoms, 6 bands): from 10 s (408 irreducible k-points) to 12 s (1,020 irreducible k-points) on 4 vCPUs (AMD EPYC), summing to 34 s.", "Together these used 8.3 vCPU-minutes."]}}